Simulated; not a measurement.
{"material": "PbBi₂Te₄ on MoTe₂", "family": "stacked monolayers of unlike semiconductors", "design": {"first": "MoTe2", "second": "PbBi2Te4"}, "what": "The band offsets of one monolayer on another. The barrier for an electron is the second sheet's conduction edge less the first's, and for a hole the first's valence edge less the second's. Where a sheet's two faces are of different elements, the one named last faces the other sheet. A polar sheet's free structure may be given either way up. No sheet's stability was tested. Structures are Cartesian, in Å.", "method": "The programs are VASP 6.6.1 (our patched build r9) and our DFT code, both without spin polarisation. Each free sheet is relaxed in r²SCAN+rVV10 in VASP, within its structure type, after a rough relaxation in PBEsol. Its band edges against the vacuum are from HSE06 in VASP, plus a shift by spin–orbit coupling. Its r²SCAN edges, which are given for comparison, are also VASP's, without the coupling. For MoTe₂, the spin–orbit shift is from r²SCAN in VASP. For PbBi₂Te₄, the spin–orbit shift is the difference between HSE06's bands with and without the coupling, in our DFT code. That sheet's bands are then interpolated onto a finer k-mesh, with the help of r²SCAN's bands with the coupling, also from our DFT code. A slightly strained common cell gives the spacing, the binding and the dipole that joining makes, which is added to the offsets. The stack is relaxed in r²SCAN+rVV10 in VASP, with no dipole correction. Its binding and dipole are from single points in r²SCAN+rVV10 in our DFT code, with a dipole correction and without spin–orbit coupling. The common cell stands for a twisted or incommensurate stack, on which the spacing and binding depend. The sheets' mixing of states and screening of each other are left out, as are excitons, and an alloy is one ordered cell. The check against measurements used only VASP, with spin–orbit shifts from r²SCAN, so the steps in our DFT code are untested against measurement.", "check_against_measurements": {"summary": "No barrier for electrons was scored against a measurement in this family. Five between dichalcogenides of Mo, W or Pt were missed by 0.07 eV on average (Baranowski 2017, Li 2021, Catanzaro 2023, Zhao 2024, Zhang 2025). The one that was found for another sheet, from MoS₂ into BN, is converted from two measurements for holes that disagree (Xing 2020, Huberich 2026), and the calculation is 1.3 eV under their mean. The barrier for holes failed its check, mostly through doubtful measurements that it missed by up to 2.8 eV, as from WSe₂ into SnS₂ (Zribi 2019). It was 0.4 to 0.5 eV too small into BN from three dichalcogenides (Ulstrup 2019, Sushko 2020, Magorrian 2022), and 0.4 too large from MoSe₂ into PbI₂ (Xiao 2020). From WS₂ into GaS it is 0.97 eV, against 0.58 for stoichiometric GaS and 0.92 for a sulphur-poor film (Lu 2021). The least change below is a guess from those misses. No binding energy was checked.", "properties": {"barrier for electrons": {"bar": "unchecked", "least_change_taken_as_resolved": "0.6 eV"}}, "failed": {"barrier for holes": "an error in a change of 1.12 eV, against a bar of 0.35 and 1.07 for predicting no change, mostly through three doubtful measurements among nine"}}, "caution": "Some of these results are doubtful; see the notes after them.", "first": {"name": "MoTe2", "formula": "MoTe2", "structure_type": "trigonal prisms, like MoS₂", "edges_against_the_facing_vacuum_eV": {"r2SCAN": {"valence": -5.036, "conduction": -3.867}, "HSE06": {"valence": -5.216, "conduction": -3.713}, "HSE06_with_spin_orbit_shift": {"valence": -5.084, "conduction": -3.716}}, "edges_in_this_cell's_zone": ["K", "K"], "gap_eV": 1.367, "least_direct_gap_eV": 1.367, "vacuum_rise_from_far_to_facing_side_eV": 0.0, "before_relaxing": {"symbols": ["Te", "Mo", "Te"], "cell": [[3.5894, 0.0, 0.0], [-1.7947, 3.108512, 0.0], [0.0, 0.0, 17.58497]], "positions": [[0.0, 2.072341, 7.0], [0.0, 0.0, 8.792485], [0.0, 2.072341, 10.58497]]}, "relaxed": {"symbols": ["Te", "Mo", "Te"], "cell": [[3.542262, 0.0, 0.0], [-1.771131, 3.067689, 0.0], [0.0, 0.0, 17.591053]], "positions": [[-0.0, 2.045126, 7.0], [-0.0, 0.0, 8.795526], [-0.0, 2.045126, 10.591053]]}}, "second": {"name": "PbBi2Te4", "formula": "PbBi2Te4", "structure_type": "seven planes, like GeBi₂Te₄", "edges_against_the_facing_vacuum_eV": {"r2SCAN": {"valence": -5.625, "conduction": -4.274}, "HSE06": {"valence": -5.757, "conduction": -4.276}, "HSE06_with_spin_orbit_shift": {"valence": -5.534, "conduction": -5.085}}, "edges_in_this_cell's_zone": ["0.12 Å⁻¹ from Γ", "Γ"], "gap_eV": 0.449, "least_direct_gap_eV": 0.602, "vacuum_rise_from_far_to_facing_side_eV": 0.0, "before_relaxing": {"symbols": ["Bi", "Te", "Te", "Pb", "Te", "Bi", "Te"], "cell": [[4.467684, -0.0, 0.0], [-2.233842, 3.869128, 0.0], [0.0, 0.0, 25.323528]], "positions": [[0.0, -0.0, 16.65275], [0.0, 2.579418, 14.619537], [2.233842, 1.289709, 18.323528], [2.233842, 1.289709, 12.661764], [0.0, 0.0, 10.703991], [0.0, 2.579418, 8.670778], [2.233842, 1.289709, 7.0]]}, "relaxed": {"symbols": ["Bi", "Te", "Te", "Pb", "Te", "Bi", "Te"], "cell": [[4.429005, 0.0, 0.0], [-2.214503, 3.835631, 0.0], [0.0, 0.0, 25.330709]], "positions": [[2.214503, 3.835631, 16.651741], [0.0, 2.557087, 14.618971], [2.214503, 1.278544, 18.330709], [2.214503, 1.278544, 12.665354], [4.429005, 0.0, 10.711737], [0.0, 2.557087, 8.678968], [2.214503, 1.278544, 7.0]]}}, "alignment": "type II, with electrons in PbBi₂Te₄ and holes in MoTe₂, 0.09 eV apart", "barriers_from_first_into_second_eV": {"electron": -1.28, "hole": 0.361}, "stack": {"principal_strains": [[-0.027, -0.027], [0.0294, 0.0294]], "spacing_A": 3.821, "rigid_binding_meV_per_A2": 14.88, "rise_of_second_sheet_by_the_dipole_eV": 0.089, "before_relaxing": {"symbols": ["Te", "Mo", "Te", "Te", "Mo", "Te", "Te", "Mo", "Te", "Te", "Mo", "Te", "Te", "Mo", "Te", "Te", "Mo", "Te", "Te", "Mo", "Te", "Bi", "Te", "Te", "Pb", "Te", "Bi", "Te", "Bi", "Te", "Te", "Pb", "Te", "Bi", "Te", "Bi", "Te", "Te", "Pb", "Te", "Bi", "Te", "Bi", "Te", "Te", "Pb", "Te", "Bi", "Te"], "cell": [[9.118599, 0.0, 0.0], [-4.559299, 7.896938, 0.0], [0.0, 0.0, 32.503762]], "positions": [[3.907971, 0.752089, 7.0], [5.861957, 1.128134, 8.795526], [3.907971, 0.752089, 10.591053], [3.256643, 4.136491, 7.0], [5.210628, 4.512536, 8.795526], [3.256643, 4.136491, 10.591053], [0.651329, 1.880223, 7.0], [2.605314, 2.256268, 8.795526], [0.651329, 1.880223, 10.591053], [2.605314, 7.520893, 7.0], [0.0, 0.0, 8.795526], [2.605314, 7.520893, 10.591053], [0.0, 5.264625, 7.0], [1.953986, 5.64067, 8.795526], [0.0, 5.264625, 10.591053], [6.513285, 3.008357, 7.0], [-0.651328, 3.384402, 8.795526], [6.513285, 3.008357, 10.591053], [-3.256642, 6.392759, 7.0], [-1.302657, 6.768804, 8.795526], [-3.256642, 6.392759, 10.591053], [0.309999, 0.169999, 15.852021], [0.31, 2.802313, 17.884791], [7.148949, 1.486156, 14.173053], [7.148949, 1.486156, 19.838408], [4.8693, 0.17, 21.792025], [0.31, 2.802313, 23.824794], [7.148949, 1.486156, 25.503762], [4.869299, 0.169999, 15.852021], [4.869299, 2.802313, 17.884791], [2.58965, 1.486156, 14.173053], [2.58965, 1.486156, 19.838408], [0.31, 0.17, 21.792025], [4.869299, 2.802313, 23.824794], [2.58965, 1.486156, 25.503762], [-1.96965, 4.118468, 15.852021], [-1.96965, 6.750781, 17.884791], [4.8693, 5.434624, 14.173053], [4.8693, 5.434624, 19.838408], [2.58965, 4.118469, 21.792025], [-1.96965, 6.750781, 23.824794], [4.8693, 5.434624, 25.503762], [2.589649, 4.118468, 15.852021], [2.589649, 6.750781, 17.884791], [0.31, 5.434624, 14.173053], [0.31, 5.434624, 19.838408], [-1.96965, 4.118469, 21.792025], [2.589649, 6.750781, 23.824794], [0.31, 5.434624, 25.503762]]}, "relaxed": {"symbols": ["Te", "Mo", "Te", "Te", "Mo", "Te", "Te", "Mo", "Te", "Te", "Mo", "Te", "Te", "Mo", "Te", "Te", "Mo", "Te", "Te", "Mo", "Te", "Bi", "Te", "Te", "Pb", "Te", "Bi", "Te", "Bi", "Te", "Te", "Pb", "Te", "Bi", "Te", "Bi", "Te", "Te", "Pb", "Te", "Bi", "Te", "Bi", "Te", "Te", "Pb", "Te", "Bi", "Te"], "cell": [[9.118599, 0.0, 0.0], [-4.559299, 7.896938, 0.0], [0.0, 0.0, 32.640617]], "positions": [[3.912823, 0.759698, 7.007497], [5.866857, 1.128632, 8.844082], [3.916229, 0.74507, 10.674817], [3.257419, 4.131528, 7.010911], [5.207977, 4.515861, 8.844972], [3.252803, 4.135973, 10.685095], [0.656109, 1.876622, 7.007767], [2.605545, 2.254663, 8.848585], [0.645501, 1.882862, 10.680999], [2.607002, 7.522579, 7.007736], [-0.000532, 0.001669, 8.842948], [2.606256, 7.513409, 10.679893], [0.002252, 5.262103, 7.0], [1.958358, 5.639152, 8.836189], [-0.00534, 5.262392, 10.646581], [6.507786, 3.010229, 7.007689], [-0.654213, 3.378446, 8.832285], [6.512585, 3.015568, 10.676989], [-3.262201, 6.393524, 7.005209], [-1.302746, 6.773247, 8.827091], [-3.246742, 6.400982, 10.670804], [0.307531, 0.171575, 16.113034], [0.304948, 2.795096, 18.131387], [7.15178, 1.486911, 14.484346], [7.150977, 1.486045, 20.071448], [4.868582, 0.168413, 22.010311], [0.307855, 2.80183, 24.020286], [7.148251, 1.48616, 25.640617], [4.866529, 0.174349, 16.125332], [4.87449, 2.805391, 18.136047], [2.585846, 1.492198, 14.486827], [2.587756, 1.483856, 20.07394], [0.311699, 0.170326, 22.01037], [4.867546, 2.802361, 24.02121], [2.589505, 1.486403, 25.640502], [-1.975489, 4.112695, 16.12381], [-1.967958, 6.753857, 18.128639], [4.859124, 5.421564, 14.488622], [4.868572, 5.434824, 20.073128], [2.590277, 4.119216, 22.009538], [-1.97067, 6.750572, 24.019437], [4.868556, 5.434228, 25.640607], [2.594359, 4.117197, 16.131379], [2.591502, 6.753013, 18.132278], [0.320788, 5.441448, 14.519311], [0.309527, 5.435703, 20.073281], [-1.968372, 4.119104, 22.010658], [2.587529, 6.749686, 24.020658], [0.309827, 5.434393, 25.640474]]}}, "notes_on_the_results": {"warnings": ["Whatever its alignment is said to be, the junction has next to no gap, by HSE06's or r²SCAN's edges or at the k-points of the strained stack. Electrons can then cross between the sheets, which the stack's coarse k-mesh counts badly, so the dipole, the barriers and the type of alignment are unreliable."]}, "run_times": ["HSE06 bands of a free sheet in our DFT code, on 12×12 k-points (7 atoms): 84 s on 16 vCPUs (Intel Xeon).", "HSE06 bands of a free sheet with spin–orbit coupling in our DFT code, on 12×12 k-points (7 atoms): 1,118 s on 16 vCPUs (Intel Xeon).", "r²SCAN bands of a free sheet with spin–orbit coupling in our DFT code, on 24×24 k-points (7 atoms): 52 s on 16 vCPUs (Intel Xeon).", "single point in r²SCAN+rVV10, in our DFT code, 3 runs (21 to 49 atoms): 25 to 55 s each on 8 vCPUs (AMD EPYC)."]}